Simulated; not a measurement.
{"formula": "SrPtZn6", "space_group": "P4/mmm", "property": "orbital make-up of the electronic states", "method": {"name": "r²SCAN, with Löwdin's projections of the states", "program": "our DFT code", "known_error": "In our tests on 61 crystals, our DFT code and VASP agreed within 0.05 eV on a centre and 1 point on a share nine times in ten, but another choice of orbitals often changes a share by 10 to 60% of itself, and typically moves a centre by 0.1 eV, or by 0.3 for an early metal's d and 0.7 for a metal's p."}, "notes": ["Our DFT code projects the states on free atoms' orbitals, made orthogonal by Löwdin's method, and our own script averages over energy, so counts and shares are approximate.", "A shell's centre is the mean energy of the middle 80% of its filled states, over all its element's atoms, and its marks are the means around their 10% and 90% points. Its count includes its share of the bonds, so a formally empty shell has one too.", "In our tests against measurement (in arXiv:1505.05245 and arXiv:2007.11150), r²SCAN put the d states of Zn and Cd 1.6 to 3.2 eV too high.", "Energies are from the Fermi level, and states are counted down to −12 eV, or −17 for Zn 3d. A shell may have gaps between its marks, so its centre is a mean and needn't be a level. Weight in a distant band can pull a mark far out, and the centre too.", "Densities of states are of both spins, and are converged to about 5%, except beside narrow peaks and in dips. Those at the Fermi level are averaged over about 0.1 eV, so beside a steep edge they take in its tail.", "The empty d shell of Sr is projected on for the shares, and not for the counts.", "The d shell of Sr is wide enough to take in part of the neighbours' states, so its weight at the Fermi level can be too high.", "These states are calculated without spin–orbit coupling, which would split Pt 5d."], "caution": "Some of these results are doubtful; see the notes after them.", "structure": {"cell": {"a": 4.353, "c": 7.976}, "sites": [["Sr", "1a", 0, 0, 0], ["Pt", "1b", 0, 0, 0.5], ["Zn", "2h", 0.5, 0.5, 0.1578], ["Zn", "4i", 0, 0.5, 0.3308]], "relaxed_in": "r²SCAN", "starting_structure": "a calculated one from the Alexandria database"}, "values": {"filled_shells": {"Pt 5d": {"electrons_per_atom": 9.5, "centre_eV": -3.34, "lower_mark_eV": -5.7, "upper_mark_eV": -2.0}, "Zn 3d": {"electrons_per_atom": 10.0, "centre_eV": -7.38, "lower_mark_eV": -7.9, "upper_mark_eV": -6.9}}, "states_at_the_fermi_level_per_eV_per_atom": 0.45, "mean_states_per_eV_per_atom_in_ranges_from_the_fermi_level": {"−1.5 to 0 eV": 0.38, "−0.3 to 0 eV": 0.46, "0 to 0.3 eV": 0.44, "0 to 1.5 eV": 0.39}, "shares_at_the_fermi_level_percent": {"Sr 4d": 24, "Pt 5d": 6, "Zn 3d": 1, "the rest": 69}, "states_at_the_fermi_level_per_eV_per_atom_of_its_element": {"Sr 4d": 0.86, "Pt 5d": 0.22, "Zn 3d": 0.008}}, "ground_state": {"method": "r²SCAN", "program": "our DFT code", "energy_above_hull_meV_per_atom": 117, "magnetic_order": "none"}, "notes_on_the_results": {"notes": ["Within 1.5 eV of the Fermi level the density of states, per eV and atom and averaged over about 0.1 eV, is highest (0.48) at −0.30 eV. Within 1.5 eV of the Fermi level it is lowest (0.29) at the lower end of that range.", "The rest of the states lies in shells that aren't named, such as most elements' outer s, or in no orbital, as between the atoms. At the Fermi level it is so large that the named shells are a poor description. Most metals' empty p shells aren't projected on, so their neighbours' counts and shares take in part of that weight."]}, "run_times": {"this_property": ["Our DFT code, r²SCAN single point with density of states, 2 runs (8 atoms, 320 k-points, 2,025-point k-mesh for the density of states): 8 to 10 s each on 16 vCPUs (AMD EPYC).", "Of these, the runs added for the analysis of the shells (methods run: r²SCAN) used 2.1 vCPU-minutes.", "Of these, the runs added for the analysis of the Fermi level (methods run: r²SCAN) used 2.7 vCPU-minutes.", "A calculation may also rest on runs that weren't added for it."]}}